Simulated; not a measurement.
{"formula": "FeAgAl2", "space_group": "P4/mmm", "property": "altermagnetism and spin splitting", "method": {"name": "r²SCAN", "program": "dft", "known_error": "Its classing of a given order agreed with a second analysis for all 137 antiferromagnets in our tests, so it is as sure as the calculated order and structure."}, "notes": ["In the calculated order, spins are opposed in all of the Fe–Fe pairs at 2.96 Å and in none at 4.19 Å. The real crystal's pattern can be another.", "The remaining notes are on the crystal's structure and ground state.", "r²SCAN puts the magnetic metals Cr, Fe and Co too low in energy beside many of their compounds, so one that has been made can seem unstable, most of all where that element is among its competing phases.", "r²SCAN can give a metal moments that are too large, or that the real one lacks, and can choose the wrong order."], "structure": {"cell": {"a": 2.963, "c": 6.375}, "sites": [["Fe", "1a", 0, 0, 0], ["Ag", "1b", 0, 0, 0.5], ["Al", "2h", 0.5, 0.5, 0.211]], "relaxed_in": "r²SCAN", "starting_structure": "a calculated one from the Alexandria database"}, "values": {"is_altermagnet": false, "largest_spin_moment_within_a_sphere_μB": 1.48}, "ground_state": {"method": "r²SCAN", "program": "dft", "energy_above_hull_meV_per_atom": 41, "magnetic_order": "antiferromagnetic"}, "notes_on_the_results": {"notes": ["It isn't an altermagnet, since a translation takes one spin's atoms to the other's, which makes the two spins' bands the same at every k-point. None of the orders that were searched is one."]}}